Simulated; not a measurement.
{"formula": "Sc2MgFe", "space_group": "P4/mmm", "property": "magnetic ordering temperature, exchange couplings and magnons", "method": {"name": "r²SCAN linear response, with a classical Monte Carlo", "program": "The DFT code and UppASD 6.0.2"}, "notes": ["The spins are turned slightly, with all the electrons free to relax, and the energy is mapped on E = −Σ J e·e over pairs of unit vectors, so a positive J favours parallel spins.", "The Curie–Weiss temperature is much rougher than an ordering temperature, and can have the wrong sign where couplings compete.", "A coupling's neighbours are the number of such pairs that an atom of its first site has, on average.", "The remaining notes are on the crystal's structure and ground state.", "r²SCAN puts the magnetic metals Cr, Fe and Co too low in energy beside many of their compounds, so one that has been made can seem unstable, most of all where that element is among its competing phases.", "r²SCAN can give a metal moments that are too large, or that the real one lacks, and can choose the wrong order."], "caution": "Some of these results are doubtful; see the notes after them.", "values": {"curie_temperature_K": 801, "mean_field_temperature_K": 1130, "curie_weiss_temperature_K": 1130, "model_keeps_the_order": true, "magnon_bandwidth_meV": 458, "mean_spins_by_hirshfeld_partitioning_μB": {"Fe": 1.96}, "chief_couplings": [{"pair": "Fe–Fe", "distance_Å": 3.23, "neighbours": 4, "J_meV": 52.1}, {"pair": "Fe–Fe", "distance_Å": 4.57, "neighbours": 4, "J_meV": 7.8}, {"pair": "Fe–Fe", "distance_Å": 6.47, "neighbours": 4, "J_meV": 8.0}, {"pair": "Fe–Fe", "distance_Å": 7.69, "neighbours": 2, "J_meV": -3.4}]}, "structure": {"cell": {"a": 3.234, "c": 7.686}, "sites": [["Sc", "2g", 0, 0, 0.302], ["Mg", "1c", 0.5, 0.5, 0], ["Fe", "1d", 0.5, 0.5, 0.5]], "relaxed_in": "r²SCAN", "starting_structure": "a calculated one from the Alexandria database"}, "ground_state": {"method": "r²SCAN", "program": "dft", "energy_above_hull_meV_per_atom": 48, "magnetic_order": "ferromagnetic"}, "notes_on_the_results": {"notes": ["In this calculation it is a metal. The moment on Sc (0.48 μB) counts as induced, and not as a spin. Induced moments are by Hirshfeld's partitioning. The spins of Fe are given the atoms' own moments, by Hirshfeld's partitioning, since the DFT code's figure for the moment that turns with each is much smaller, or of the other sign. The magnons depend on that choice, and are rough.", "All of one atom's couplings add up to: Fe +292 meV. The model fades them out between 12 and 24 Å, and each sum is of the faded ones, though the chief couplings are given whole.", "In the model this order is stable against every small turn, so no spiral, canting or other order lies lower.", "The magnons are from linear spin-wave theory without anisotropy, and the stiffness D of ħω = Dq² is 1780 meV Å², the geometric mean of three principal values that run from 560 to 3200. That is an exchange stiffness A of 8.3 pJ/m. The stiffness is for the crystal's own net moment, which is 0.48 times the sum of the model's spins. With the two so far apart, neither stiffness is given as a value. The higher magnons would be broadened by the electrons' spin flips.", "The response is on a k-mesh of 1,152 points, with a smearing of 0.1 eV.", "A metal's distant couplings converge slowly. In our test on 142 metals of up to 16 atoms, by the force theorem, a k-mesh 1.5 times as fine, with the couplings faded out by 36 Å, changed the mean-field temperature by a median 1%. It changed those stiffnesses and magnon speeds that we would give as values by a median 3%, and one in ten by over 14%, and it reversed the order's stability against small turns in 9 of the metals."]}, "run_times": {"this_property": ["r²SCAN single point (4 atoms, 196 k-points, spin-polarised, light settings): 7 s on 4 vCPUs (AMD EPYC).", "r²SCAN single point with exchange couplings (4 atoms, 1,152 k-points, spin-polarised): 5.1 min on 4 vCPUs (Intel Xeon).", "UppASD, classical Heisenberg Monte Carlo temperature scan with the model's ground state and spin waves (1 spin and 351 couplings per cell, supercells of some thousands of spins): 5.3 min on 2 vCPUs (AMD EPYC).", "Together these used 32 vCPU-minutes."]}}